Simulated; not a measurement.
{"material": "amorphous Si₈₇Al₁₃ oxynitride with 19% N", "family": "silicate, aluminate and oxynitride glasses", "design": {"Al": 13, "Mg": 0, "Sr": 0, "La": 0, "Y": 0, "Sc": 0, "Ta": 0, "Ti": 0, "nitrogen": 19}, "nominal_atomic_percent": {"Si": 31.44, "Al": 4.7, "O": 51.73, "N": 12.13}, "method": "A learned potential (a NEP fitted to r²SCAN) cooled 16 melts of about 402 atoms from 4127 K at 7 K/ps in LAMMPS. Anions were kept from pairing in the melts, and any percentage of N in the name is of the anions. The densities and neighbours are the potential's, at 300 K, over the 16 that stayed amorphous. The mean coordination counts the anions around a cation, which lie within 2.4 Å of Al and 2.1 Å of Si, or 0.1 Å more for nitrogen. The neighbours are counted in the same way. The rest are means over small cells, which the potential quenched faster. r²SCAN in the DFT code relaxed the atoms without spin, in a cell whose volume the potential had set, and HSE06 was run on the result. A gap lies between a cell's highest filled and lowest empty levels at Γ, so tail and defect states count. The formation energy is from the elements' crystals and O₂ and N₂ molecules, with no correction. The quench is many orders of magnitude faster than any real melt's, and the glass has no hydrogen or pores, so a deposited film may be denser or lighter. This composition may crystallise, unmix or lose nitrogen when it is really melted.", "check_against_measurements": {"summary": "This method's density was compared with 56 measurements on bulk silicate, aluminate and oxynitride glasses, of which 23 were new after the potential's last refit. It was 4% low on average and 11% low at worst, in the only glass with Ta, and a change between two glasses was off by 3.7% (root mean square). Only one glass had Ti, and every one with nitrogen also had Mg, Sr, Sc, Y or La. The number density is the same quantity over the known mean mass, so it has the same errors. No deposited film was compared, and nor was any gap, formation energy or coordination number.", "properties": {"density": {"bar": "met", "least_change_taken_as_resolved": "8%"}, "number density": {"bar": "met", "least_change_taken_as_resolved": "8%"}}}, "density_g_per_cm3": {"mean": 2.469, "standard_error": 0.011}, "atoms_per_nm3": {"mean": 74.071, "standard_error": 0.339}, "mean_coordination": {"mean": 4.009, "standard_error": 0.002}, "formation_energy_ev_per_atom": {"mean": -2.49, "standard_error": 0.008}, "r2scan_gap_ev": {"mean": 4.185, "standard_error": 0.148}, "hse06_gap_ev": {"mean": 5.17, "standard_error": 0.153}, "each_glass_density_g_per_cm3": [2.508, 2.449, 2.422, 2.494, 2.409, 2.503, 2.538, 2.544, 2.455, 2.399, 2.464, 2.486, 2.511, 2.426, 2.427, 2.467], "neighbours": {"Al": {"O": {"number": 3.185, "distance_angstrom": 1.812}, "N": {"number": 0.901, "distance_angstrom": 1.886}}, "Si": {"O": {"number": 2.969, "distance_angstrom": 1.633}, "N": {"number": 1.029, "distance_angstrom": 1.734}}}, "small_cells": {"asked": 6, "relaxed": 6, "with_hse06": 6, "whose_relaxation_ended_early": 0, "with_crystalline_order": 0}, "run_times": ["a learned potential's quench at 7 K/ps in LAMMPS, 4 melts to a run, 4 runs (399 to 401 atoms): 3,647 to 5,802 s each on 4 vCPUs (AMD EPYC, Intel Xeon).", "a learned potential's quench of 6 small cells in LAMMPS (80 atoms): 298 s on 4 vCPUs (AMD EPYC).", "r²SCAN relaxation, 6 runs (80 to 83 atoms): 13 to 71 s each on 16 vCPUs (AMD EPYC, Intel Xeon).", "r²SCAN single point, 6 runs (80 to 83 atoms): 10 to 18 s each on 16 vCPUs (AMD EPYC, Intel Xeon).", "HSE06 single point, 6 runs (80 to 83 atoms): 11 to 20 s each on 16 vCPUs (AMD EPYC)."]}